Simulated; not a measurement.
{"formula": "Rb3PaTe4", "space_group": "Cmmm", "property": "band gap", "method": {"name": "HSE06, without phonons or spin–orbit coupling, but for the values that name the coupling", "program": "dft", "known_error": "In our three tests on gaps that end in an empty f level, HSE06 without spin–orbit coupling lay 0 to 1.1 eV above the measured optical gap."}, "notes": ["The change that spin–orbit coupling makes to the gap is from HSE06 made self-consistent with it.", "Coordinates of k are in the reciprocal axes of the conventional cell.", "The remaining notes are on the crystal's structure and ground state.", "Few compounds of Pa have been made, so a missing competing phase is likelier than usual."], "structure": {"cell": {"a": 10.26, "b": 13.972, "c": 4.68}, "sites": [["Rb", "2a", 0, 0, 0], ["Rb", "4f", 0.25, 0.25, 0.5], ["Pa", "2b", 0.5, 0, 0], ["Te", "4h", 0.3011, 0, 0.5], ["Te", "4i", 0, 0.2908, 0]], "relaxed_in": "r²SCAN+rVV10", "starting_structure": "a calculated one from the Alexandria database"}, "values": {"band_gap_eV": 1.53, "gap_type": "indirect", "valence_top_at": "zone-boundary point k = (0, 1, 0)", "conduction_bottom_at": "zone-boundary point k = (0.5, 0.5, 0.5)", "least_direct_gap_eV": 1.82, "least_direct_gap_at": "zone-boundary point k = (0, 1, 0)", "band_gap_with_spin_orbit_eV": 1.32, "least_direct_gap_with_spin_orbit_eV": 1.62}, "ground_state": {"method": "r²SCAN+rVV10", "program": "dft", "energy_above_hull_meV_per_atom": 15, "band_gap_eV": 0.83, "band_gap_with_spin_orbit_eV": 0.57, "magnetic_order": "none"}, "run_times": {"this_property": ["HSE06 single point with band energies, 2 runs (8 atoms): 38 s (12 k-points, bands at 1 k-point) and 2.8 min (54 k-points, bands at 5 k-points) on 16 vCPUs (Intel Xeon).", "HSE06+SOC single point with band energies (8 atoms, 12 k-points, bands at 1 k-point): 3.5 min on 16 vCPUs (Intel Xeon).", "Together these used 1.8 vCPU-hours."]}}